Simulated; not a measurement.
{"material": "amorphous Ca₀.₉Ti₀.₁O₁.₁ on 4H-SiC", "family": "amorphous insulators on GaN and silicon carbide", "design": {"channel": "4H-SiC", "host": "Ca", "guest": "Ti", "share": 0.1, "nitrogen": 0}, "what": "one periodic stack of amorphous Ca₀.₉Ti₀.₁O₁.₁ and 4H-SiC(0001), with two interfaces", "formula": "Ca44Ti5C120H24O66Si120", "method": "Quenched from the melt with the learned potential PET-MAD, and partly relaxed in r²SCAN with the channel's inner planes held. The barriers use this stack's line-up, HSE06 edges for the channel, and dielectric-dependent PBE0 edges for the vibrating glass. The channel is two mirrored halves, whose backs are capped with hydrogen and face each other across a gap.", "check_against_measurements": {"summary": "Barriers for holes were compared with 18 photoemission values from three groups, mostly of simple oxides on GaN. A change of insulator within one group's values was 0.63 eV off, against 1.03 eV for predicting no change, but among the metal oxides alone it was hardly better than predicting no change. Barriers for electrons failed the same check (1.6 eV off, no better than no change), and oxynitrides, the interface's own dipole and the other properties are unchecked.", "properties": {"barrier for holes": {"bar": "missed, with an error in a change of 0.63 eV, where 0.5 was allowed and predicting no change gives 1.03", "least_change_taken_as_resolved": "0.65 eV"}}, "failed": {"barrier for electrons": "an error in a change of 1.63 eV, against a bar of 0.50 and 1.60 for predicting no change"}}, "known_limit": "Against 12 measured cases on GaN and SiC, ten of this method's conduction edges were within about 0.8 eV, as often high as low. MgO's was about 3 eV too low, and that of an oxide of Al and Ti 1.5 eV too high. So a change in the barrier for electrons between insulators was no better than predicting none.", "caveats": ["By our own rule, a cell is partly crystallised if its cations' strongest Bragg peak is over half a perfect crystal's. Glassy ones have 0.15 to 0.4 of it, and some lie between.", "The hybrid's gaps of these glasses can miss those of real films by about 2 eV either way. Silica's is 9.9 eV against a measured 8.9 (Afanas'ev and Stesmans, 2000), and MgO's barriers on GaN are 2.3 eV for holes and 0.1 for electrons, against a measured 1.2 and 2.8 (Supardan and colleagues, 2019)."], "quench_ps": 13.8, "partly_crystallised": false, "strongest_bragg_peak_of_the_cations": 0.348, "barriers_ev": {"electrons": -0.922, "holes": 2.924}, "r2scan_gap_at_one_k_point_ev": 0.431, "largest_force_left_ev_angstrom": 0.387, "structure_from_learned_potential": {"lattice_angstrom": [[9.228, 5.328, 0.0], [-9.228, 5.328, 0.0], [0.0, 0.0, 53.34]], "sites_fractional": [["Si", 0.0026, 0.4968, 0.5157], ["Si", 0.1596, 0.8287, 0.5139], ["Si", 0.0037, 0.0056, 0.5141], ["Si", 0.1685, 0.3362, 0.5152], ["Si", 0.3361, 0.6743, 0.5143], ["Si", 0.3302, 0.1643, 0.5162], ["Si", 0.4983, 0.5002, 0.5064], ["Si", 0.6659, 0.8325, 0.5143], ["Si", 0.4968, 0.0048, 0.5149], ["Si", 0.6738, 0.3426, 0.5158], ["Si", 0.833, 0.6712, 0.514], ["Si", 0.8282, 0.1598, 0.5153], ["C", 0.1658, 0.6645, 0.5022], ["C", 0.3287, 0.9994, 0.5026], ["C", 0.1709, 0.1719, 0.5024], ["C", 0.3328, 0.5039, 0.5019], ["C", 0.5024, 0.8391, 0.5023], ["C", 0.5, 0.332, 0.5031], ["C", 0.6657, 0.667, 0.501], ["C", 0.8323, 0.9976, 0.5021], ["C", 0.6661, 0.1712, 0.503], ["C", 0.8381, 0.5048, 0.5029], ["C", 0.9978, 0.8356, 0.5016], ["C", 0.9987, 0.3299, 0.503], ["Si", 0.1661, 0.6662, 0.467], ["Si", 0.332, 0.9997, 0.4672], ["Si", 0.1672, 0.1672, 0.4671], ["Si", 0.3321, 0.5005, 0.466], ["Si", 0.5006, 0.8353, 0.467], ["Si", 0.4999, 0.3316, 0.4665], ["Si", 0.6674, 0.6677, 0.4657], ["Si", 0.833, 0.9999, 0.467], ["Si", 0.667, 0.1677, 0.4674], ["Si", 0.835, 0.5007, 0.4673], ["Si", 0.9998, 0.8337, 0.4667], ["Si", 0.9992, 0.3322, 0.4674], ["C", 0.1667, 0.5, 0.4549], ["C", 0.3333, 0.8333, 0.4549], ["C", 0.1667, 1.0, 0.4549], ["C", 0.3333, 0.3333, 0.4549], ["C", 0.5, 0.6667, 0.4549], ["C", 0.5, 0.1667, 0.4549], ["C", 0.6667, 0.5, 0.4549], ["C", 0.8333, 0.8333, 0.4549], ["C", 0.6667, 1.0, 0.4549], ["C", 0.8333, 0.3333, 0.4549], ["C", 0.0, 0.6667, 0.4549], ["C", 0.0, 0.1667, 0.4549], ["Si", 0.1667, 0.5, 0.4194], ["Si", 0.3333, 0.8333, 0.4194], ["Si", 0.1667, 1.0, 0.4194], ["Si", 0.3333, 0.3333, 0.4194], ["Si", 0.5, 0.6667, 0.4194], ["Si", 0.5, 0.1667, 0.4194], ["Si", 0.6667, 0.5, 0.4194], ["Si", 0.8333, 0.8333, 0.4194], ["Si", 0.6667, 1.0, 0.4194], ["Si", 0.8333, 0.3333, 0.4194], ["Si", 0.0, 0.6667, 0.4194], ["Si", 0.0, 0.1667, 0.4194], ["C", 0.1667, 0.6667, 0.4075], ["C", 0.3333, 0.0, 0.4075], ["C", 0.1667, 0.1667, 0.4075], ["C", 0.3333, 0.5, 0.4075], ["C", 0.5, 0.8333, 0.4075], ["C", 0.5, 0.3333, 0.4075], ["C", 0.6667, 0.6667, 0.4075], ["C", 0.8333, 0.0, 0.4075], ["C", 0.6667, 0.1667, 0.4075], ["C", 0.8333, 0.5, 0.4075], ["C", 0.0, 0.8333, 0.4075], ["C", 0.0, 0.3333, 0.4075], ["Si", 0.1667, 0.6667, 0.3721], ["Si", 0.3333, 0.0, 0.3721], ["Si", 0.1667, 0.1667, 0.3721], ["Si", 0.3333, 0.5, 0.3721], ["Si", 0.5, 0.8333, 0.3721], ["Si", 0.5, 0.3333, 0.3721], ["Si", 0.6667, 0.6667, 0.3721], ["Si", 0.8333, 0.0, 0.3721], ["Si", 0.6667, 0.1667, 0.3721], ["Si", 0.8333, 0.5, 0.3721], ["Si", 0.0, 0.8333, 0.3721], ["Si", 0.0, 0.3333, 0.3721], ["C", 1.0, 0.5, 0.3605], ["C", 0.1667, 0.8333, 0.3605], ["C", 0.0, 0.0, 0.3605], ["C", 0.1667, 0.3333, 0.3605], ["C", 0.3333, 0.6667, 0.3605], ["C", 0.3333, 0.1667, 0.3605], ["C", 0.5, 0.5, 0.3605], ["C", 0.6667, 0.8333, 0.3605], ["C", 0.5, 1.0, 0.3605], ["C", 0.6667, 0.3333, 0.3605], ["C", 0.8333, 0.6667, 0.3605], ["C", 0.8333, 0.1667, 0.3605], ["Si", 1.0, 0.5, 0.3249], ["Si", 0.1667, 0.8333, 0.3249], ["Si", 0.0, 0.0, 0.3249], ["Si", 0.1667, 0.3333, 0.3249], ["Si", 0.3333, 0.6667, 0.3249], ["Si", 0.3333, 0.1667, 0.3249], ["Si", 0.5, 0.5, 0.3249], ["Si", 0.6667, 0.8333, 0.3249], ["Si", 0.5, 1.0, 0.3249], ["Si", 0.6667, 0.3333, 0.3249], ["Si", 0.8333, 0.6667, 0.3249], ["Si", 0.8333, 0.1667, 0.3249], ["C", 0.1667, 0.6667, 0.3131], ["C", 0.3333, 0.0, 0.3131], ["C", 0.1667, 0.1667, 0.3131], ["C", 0.3333, 0.5, 0.3131], ["C", 0.5, 0.8333, 0.3131], ["C", 0.5, 0.3333, 0.3131], ["C", 0.6667, 0.6667, 0.3131], ["C", 0.8333, 0.0, 0.3131], ["C", 0.6667, 0.1667, 0.3131], ["C", 0.8333, 0.5, 0.3131], ["C", 0.0, 0.8333, 0.3131], ["C", 0.0, 0.3333, 0.3131], ["H", 0.1667, 0.6667, 0.2931], ["H", 0.3333, 0.0, 0.2931], ["H", 0.1667, 0.1667, 0.2931], ["H", 0.3333, 0.5, 0.2931], ["H", 0.5, 0.8333, 0.2931], ["H", 0.5, 0.3333, 0.2931], ["H", 0.6667, 0.6667, 0.2931], ["H", 0.8333, 0.0, 0.2931], ["H", 0.6667, 0.1667, 0.2931], ["H", 0.8333, 0.5, 0.2931], ["H", 0.0, 0.8333, 0.2931], ["H", 0.0, 0.3333, 0.2931], ["Si", 0.9932, 0.4952, 0.9987], ["Si", 0.1732, 0.8301, 0.9967], ["Si", 0.0014, 0.9988, 0.998], ["Si", 0.1691, 0.3312, 0.9998], ["Si", 0.3274, 0.657, 0.9996], ["Si", 0.3328, 0.1641, 0.9976], ["Si", 0.4998, 0.4989, 0.9995], ["Si", 0.6592, 0.8318, 0.9982], ["Si", 0.5032, 0.004, 0.9988], ["Si", 0.666, 0.336, 0.9984], ["Si", 0.8349, 0.6679, 0.9988], ["Si", 0.8355, 0.1652, 0.0096], ["C", 0.1617, 0.6599, 0.0112], ["C", 0.3359, 0.0005, 0.0108], ["C", 0.1659, 0.1636, 0.0112], ["C", 0.3335, 0.496, 0.0124], ["C", 0.4957, 0.8324, 0.0109], ["C", 0.4993, 0.3314, 0.011], ["C", 0.6668, 0.6687, 0.011], ["C", 0.8318, 0.9952, 0.0116], ["C", 0.6691, 0.1696, 0.012], ["C", 0.8311, 0.4996, 0.0115], ["C", 0.0038, 0.8339, 0.0102], ["C", 0.0023, 0.3339, 0.0124], ["Si", 0.1654, 0.6661, 0.0464], ["Si", 0.3331, 0.9995, 0.0462], ["Si", 0.1673, 0.1657, 0.0465], ["Si", 0.3338, 0.4993, 0.0472], ["Si", 0.4983, 0.8326, 0.0465], ["Si", 0.4997, 0.3331, 0.0465], ["Si", 0.6663, 0.6669, 0.0465], ["Si", 0.8331, 0.9974, 0.0477], ["Si", 0.6655, 0.1674, 0.0479], ["Si", 0.833, 0.5008, 0.0467], ["Si", 0.0018, 0.8337, 0.046], ["Si", 0.0019, 0.3352, 0.0481], ["C", 0.1667, 0.5, 0.0589], ["C", 0.3333, 0.8333, 0.0589], ["C", 0.1667, 1.0, 0.0589], ["C", 0.3333, 0.3333, 0.0589], ["C", 0.5, 0.6667, 0.0589], ["C", 0.5, 0.1667, 0.0589], ["C", 0.6667, 0.5, 0.0589], ["C", 0.8333, 0.8333, 0.0589], ["C", 0.6667, 1.0, 0.0589], ["C", 0.8333, 0.3333, 0.0589], ["C", 0.0, 0.6667, 0.0589], ["C", 0.0, 0.1667, 0.0589], ["Si", 0.1667, 0.5, 0.0944], ["Si", 0.3333, 0.8333, 0.0944], ["Si", 0.1667, 1.0, 0.0944], ["Si", 0.3333, 0.3333, 0.0944], ["Si", 0.5, 0.6667, 0.0944], ["Si", 0.5, 0.1667, 0.0944], ["Si", 0.6667, 0.5, 0.0944], ["Si", 0.8333, 0.8333, 0.0944], ["Si", 0.6667, 1.0, 0.0944], ["Si", 0.8333, 0.3333, 0.0944], ["Si", 0.0, 0.6667, 0.0944], ["Si", 0.0, 0.1667, 0.0944], ["C", 0.1667, 0.6667, 0.1062], ["C", 0.3333, 0.0, 0.1062], ["C", 0.1667, 0.1667, 0.1062], ["C", 0.3333, 0.5, 0.1062], ["C", 0.5, 0.8333, 0.1062], ["C", 0.5, 0.3333, 0.1062], ["C", 0.6667, 0.6667, 0.1062], ["C", 0.8333, 0.0, 0.1062], ["C", 0.6667, 0.1667, 0.1062], ["C", 0.8333, 0.5, 0.1062], ["C", 0.0, 0.8333, 0.1062], ["C", 0.0, 0.3333, 0.1062], ["Si", 0.1667, 0.6667, 0.1416], ["Si", 0.3333, 0.0, 0.1416], ["Si", 0.1667, 0.1667, 0.1416], ["Si", 0.3333, 0.5, 0.1416], ["Si", 0.5, 0.8333, 0.1416], ["Si", 0.5, 0.3333, 0.1416], ["Si", 0.6667, 0.6667, 0.1416], ["Si", 0.8333, 0.0, 0.1416], ["Si", 0.6667, 0.1667, 0.1416], ["Si", 0.8333, 0.5, 0.1416], ["Si", 0.0, 0.8333, 0.1416], ["Si", 0.0, 0.3333, 0.1416], ["C", 1.0, 0.5, 0.1533], ["C", 0.1667, 0.8333, 0.1533], ["C", 0.0, 0.0, 0.1533], ["C", 0.1667, 0.3333, 0.1533], ["C", 0.3333, 0.6667, 0.1533], ["C", 0.3333, 0.1667, 0.1533], ["C", 0.5, 0.5, 0.1533], ["C", 0.6667, 0.8333, 0.1533], ["C", 0.5, 1.0, 0.1533], ["C", 0.6667, 0.3333, 0.1533], ["C", 0.8333, 0.6667, 0.1533], ["C", 0.8333, 0.1667, 0.1533], ["Si", 1.0, 0.5, 0.1888], ["Si", 0.1667, 0.8333, 0.1888], ["Si", 0.0, 0.0, 0.1888], ["Si", 0.1667, 0.3333, 0.1888], ["Si", 0.3333, 0.6667, 0.1888], ["Si", 0.3333, 0.1667, 0.1888], ["Si", 0.5, 0.5, 0.1888], ["Si", 0.6667, 0.8333, 0.1888], ["Si", 0.5, 1.0, 0.1888], ["Si", 0.6667, 0.3333, 0.1888], ["Si", 0.8333, 0.6667, 0.1888], ["Si", 0.8333, 0.1667, 0.1888], ["C", 0.1667, 0.6667, 0.2006], ["C", 0.3333, 0.0, 0.2006], ["C", 0.1667, 0.1667, 0.2006], ["C", 0.3333, 0.5, 0.2006], ["C", 0.5, 0.8333, 0.2006], ["C", 0.5, 0.3333, 0.2006], ["C", 0.6667, 0.6667, 0.2006], ["C", 0.8333, 0.0, 0.2006], ["C", 0.6667, 0.1667, 0.2006], ["C", 0.8333, 0.5, 0.2006], ["C", 0.0, 0.8333, 0.2006], ["C", 0.0, 0.3333, 0.2006], ["H", 0.1667, 0.6667, 0.2207], ["H", 0.3333, 0.0, 0.2207], ["H", 0.1667, 0.1667, 0.2207], ["H", 0.3333, 0.5, 0.2207], ["H", 0.5, 0.8333, 0.2207], ["H", 0.5, 0.3333, 0.2207], ["H", 0.6667, 0.6667, 0.2207], ["H", 0.8333, 0.0, 0.2207], ["H", 0.6667, 0.1667, 0.2207], ["H", 0.8333, 0.5, 0.2207], ["H", 0.0, 0.8333, 0.2207], ["H", 0.0, 0.3333, 0.2207], ["O", 0.0286, 0.5178, 0.9078], ["O", 0.6586, 0.4769, 0.7052], ["O", 0.0675, 0.9874, 0.5959], ["O", 0.5017, 0.4998, 0.9691], ["Ti", 0.4682, 0.5242, 0.9361], ["Ca", 0.1411, 0.3986, 0.6401], ["O", 0.7295, 0.9778, 0.6028], ["O", 0.0043, 0.4848, 0.5466], ["O", 0.4639, 0.9892, 0.5977], ["O", 0.8147, 0.1216, 0.7953], ["O", 0.4679, 0.3389, 0.5982], ["Ca", 0.1946, 0.6175, 0.7805], ["Ca", 0.5369, 0.2595, 0.727], ["Ca", 0.8597, 0.885, 0.5703], ["O", 0.3759, 0.3527, 0.9197], ["Ca", 0.8952, 0.5935, 0.7271], ["Ca", 0.94, 0.2423, 0.7631], ["O", 0.3371, 0.1668, 0.547], ["O", 0.378, 0.9313, 0.9143], ["O", 0.5301, 0.5198, 0.6449], ["Ca", 0.6311, 0.7334, 0.6212], ["O", 0.9766, 0.2416, 0.9252], ["O", 0.7727, 0.6596, 0.5974], ["Ca", 0.7562, 0.3806, 0.6768], ["O", 0.882, 0.2495, 0.8705], ["Ca", 0.6537, 0.8901, 0.7893], ["Ca", 0.834, 0.8917, 0.7291], ["O", 0.1088, 0.6898, 0.7494], ["O", 0.9036, 0.8948, 0.6492], ["Ca", 0.1156, 0.0222, 0.6718], ["O", 0.4627, 0.6553, 0.5922], ["O", 0.4554, 0.3801, 0.7534], ["O", 0.6571, 0.8463, 0.9679], ["Ti", 0.4283, 0.3341, 0.6317], ["O", 0.3218, 0.6335, 0.9699], ["Ca", 0.422, 0.3724, 0.683], ["O", 0.6372, 0.8757, 0.8322], ["O", 0.6419, 0.6132, 0.9205], ["O", 0.3451, 0.6808, 0.5442], ["O", 0.811, 0.1358, 0.5451], ["O", 0.328, 0.1635, 0.9674], ["Ca", 0.1809, 0.5599, 0.7219], ["Ca", 0.4968, 0.5318, 0.7865], ["Ca", 0.2037, 0.8918, 0.7242], ["O", 0.8146, 0.6783, 0.5441], ["O", 0.2992, 0.7917, 0.7014], ["Ca", 0.0042, 0.7991, 0.6232], ["O", 0.134, 0.8073, 0.5437], ["O", 0.0855, 0.3158, 0.5991], ["O", 0.2581, 0.6233, 0.6535], ["O", 0.6793, 0.3664, 0.5461], ["O", 0.6413, 0.1751, 0.6999], ["O", 0.9376, 0.2264, 0.6568], ["Ca", 0.8682, 0.1962, 0.6957], ["Ti", 0.9058, 0.3202, 0.902], ["Ca", 0.1604, 0.1793, 0.9434], ["Ca", 0.2398, 0.9367, 0.5752], ["Ca", 0.1771, 0.1978, 0.5727], ["O", 0.3398, 0.4878, 0.707], ["Ca", 0.4428, 0.7233, 0.6818], ["O", 0.9858, 0.0011, 0.9676], ["Ca", 0.7886, 0.1966, 0.9547], ["O", 0.659, 0.7783, 0.7009], ["Ca", 0.4721, 0.1496, 0.9364], ["O", 0.4101, 0.6954, 0.7991], ["Ti", 0.6284, 0.06, 0.6164], ["O", 0.1642, 0.43, 0.7595], ["O", 0.6683, 0.3263, 0.9681], ["Ca", 0.5858, 0.564, 0.568], ["Ca", 0.1011, 0.6742, 0.6726], ["O", 0.9694, 0.1355, 0.7297], ["Ca", 0.8058, 0.8161, 0.9453], ["Ca", 0.1447, 0.4854, 0.9431], ["Ca", 0.8987, 0.2868, 0.5744], ["O", 0.1581, 0.33, 0.9698], ["O", 0.3715, 0.6101, 0.9191], ["Ca", 0.2656, 0.7253, 0.8943], ["O", 0.1981, 0.8245, 0.9674], ["O", 0.9781, 0.8116, 0.7073], ["Ca", 0.4419, 0.0416, 0.6742], ["O", 0.3164, 0.144, 0.7056], ["O", 0.2521, 0.2537, 0.648], ["Ca", 0.7946, 0.1116, 0.8376], ["O", 0.6612, 0.8082, 0.5445], ["O", 0.207, 0.8976, 0.6532], ["O", 0.9671, 0.461, 0.9687], ["O", 0.7218, 0.2524, 0.6046], ["Ca", 0.2239, 0.5386, 0.575], ["O", 0.1341, 0.7157, 0.5969], ["O", 0.7387, 0.2797, 0.9199], ["Ca", 0.7307, 0.4603, 0.6203], ["Ca", 0.234, 0.2913, 0.7348], ["Ca", 0.7871, 0.71, 0.676], ["Ca", 0.9566, 0.0889, 0.625], ["Ca", 0.3135, 0.7974, 0.6257], ["O", 0.9611, 0.4655, 0.7032], ["Ca", 0.4098, 0.8302, 0.9476], ["O", 0.4842, 0.0093, 0.5452], ["O", 0.508, 0.5545, 0.8315], ["Ti", 0.4717, 0.6999, 0.833], ["Ca", 0.5364, 0.2003, 0.5714], ["Ca", 0.4407, 0.5293, 0.8834], ["O", 0.367, 0.6641, 0.8618], ["Ca", 0.5557, 0.5898, 0.7285], ["O", 0.8753, 0.5823, 0.652], ["O", 0.5369, 0.0337, 0.9688], ["O", 0.5326, 0.2704, 0.6497], ["O", 0.8346, 0.666, 0.9685], ["Ca", 0.817, 0.5023, 0.9408], ["O", 0.546, 0.9559, 0.6454], ["O", 0.1884, 0.3584, 0.5453], ["Ca", 0.5233, 0.8569, 0.5679], ["O", 0.02, 0.0228, 0.544], ["O", 0.6736, 0.7373, 0.762], ["Ca", 0.9557, 0.6337, 0.5673]]}, "structure_after_r2scan": {"lattice_angstrom": [[9.228, 5.328, 0.0], [-9.228, 5.328, 0.0], [0.0, 0.0, 53.34]], "sites_fractional": [["Si", 0.0002, 0.4959, 0.5151], ["Si", 0.1603, 0.8309, 0.5136], ["Si", 0.0012, 0.0072, 0.5141], ["Si", 0.1647, 0.3335, 0.5153], ["Si", 0.3345, 0.6723, 0.5146], ["Si", 0.3324, 0.1641, 0.5156], ["Si", 0.4967, 0.5001, 0.506], ["Si", 0.6687, 0.8339, 0.5137], ["Si", 0.4942, 0.9998, 0.5146], ["Si", 0.6692, 0.3428, 0.5146], ["Si", 0.8342, 0.6692, 0.5139], ["Si", 0.8218, 0.1611, 0.5151], ["C", 0.1651, 0.665, 0.5025], ["C", 0.3291, 0.9986, 0.5023], ["C", 0.1704, 0.171, 0.5027], ["C", 0.3299, 0.5017, 0.5023], ["C", 0.5017, 0.8362, 0.5024], ["C", 0.4978, 0.3325, 0.5023], ["C", 0.666, 0.666, 0.5014], ["C", 0.8319, 0.0012, 0.502], ["C", 0.661, 0.1699, 0.5028], ["C", 0.8368, 0.5034, 0.5025], ["C", 0.9971, 0.8367, 0.5019], ["C", 0.996, 0.3286, 0.5031], ["Si", 0.1662, 0.6664, 0.4671], ["Si", 0.3321, 0.9996, 0.467], ["Si", 0.1671, 0.167, 0.4671], ["Si", 0.3317, 0.5, 0.466], ["Si", 0.5004, 0.8348, 0.467], ["Si", 0.4993, 0.3319, 0.466], ["Si", 0.6674, 0.6672, 0.4656], ["Si", 0.8331, 0.0008, 0.4669], ["Si", 0.666, 0.1674, 0.4672], ["Si", 0.835, 0.5005, 0.467], ["Si", 0.9997, 0.8339, 0.4668], ["Si", 0.9987, 0.3316, 0.4674], ["C", 0.1667, 0.5, 0.4549], ["C", 0.3333, 0.8333, 0.4549], ["C", 0.1667, 1.0, 0.4549], ["C", 0.3333, 0.3333, 0.4549], ["C", 0.5, 0.6667, 0.4549], ["C", 0.5, 0.1667, 0.4549], ["C", 0.6667, 0.5, 0.4549], ["C", 0.8333, 0.8333, 0.4549], ["C", 0.6667, 1.0, 0.4549], ["C", 0.8333, 0.3333, 0.4549], ["C", 0.0, 0.6667, 0.4549], ["C", 0.0, 0.1667, 0.4549], ["Si", 0.1667, 0.5, 0.4194], ["Si", 0.3333, 0.8333, 0.4194], ["Si", 0.1667, 1.0, 0.4194], ["Si", 0.3333, 0.3333, 0.4194], ["Si", 0.5, 0.6667, 0.4194], ["Si", 0.5, 0.1667, 0.4194], ["Si", 0.6667, 0.5, 0.4194], ["Si", 0.8333, 0.8333, 0.4194], ["Si", 0.6667, 1.0, 0.4194], ["Si", 0.8333, 0.3333, 0.4194], ["Si", 0.0, 0.6667, 0.4194], ["Si", 0.0, 0.1667, 0.4194], ["C", 0.1667, 0.6667, 0.4075], ["C", 0.3333, 0.0, 0.4075], ["C", 0.1667, 0.1667, 0.4075], ["C", 0.3333, 0.5, 0.4075], ["C", 0.5, 0.8333, 0.4075], ["C", 0.5, 0.3333, 0.4075], ["C", 0.6667, 0.6667, 0.4075], ["C", 0.8333, 0.0, 0.4075], ["C", 0.6667, 0.1667, 0.4075], ["C", 0.8333, 0.5, 0.4075], ["C", 0.0, 0.8333, 0.4075], ["C", 0.0, 0.3333, 0.4075], ["Si", 0.1667, 0.6667, 0.3721], ["Si", 0.3333, 0.0, 0.3721], ["Si", 0.1667, 0.1667, 0.3721], ["Si", 0.3333, 0.5, 0.3721], ["Si", 0.5, 0.8333, 0.3721], ["Si", 0.5, 0.3333, 0.3721], ["Si", 0.6667, 0.6667, 0.3721], ["Si", 0.8333, 0.0, 0.3721], ["Si", 0.6667, 0.1667, 0.3721], ["Si", 0.8333, 0.5, 0.3721], ["Si", 0.0, 0.8333, 0.3721], ["Si", 0.0, 0.3333, 0.3721], ["C", 1.0, 0.5, 0.3605], ["C", 0.1667, 0.8333, 0.3605], ["C", 0.0, 0.0, 0.3605], ["C", 0.1667, 0.3333, 0.3605], ["C", 0.3333, 0.6667, 0.3605], ["C", 0.3333, 0.1667, 0.3605], ["C", 0.5, 0.5, 0.3605], ["C", 0.6667, 0.8333, 0.3605], ["C", 0.5, 1.0, 0.3605], ["C", 0.6667, 0.3333, 0.3605], ["C", 0.8333, 0.6667, 0.3605], ["C", 0.8333, 0.1667, 0.3605], ["Si", 1.0, 0.5, 0.3249], ["Si", 0.1667, 0.8333, 0.3249], ["Si", 0.0, 0.0, 0.3249], ["Si", 0.1667, 0.3333, 0.3249], ["Si", 0.3333, 0.6667, 0.3249], ["Si", 0.3333, 0.1667, 0.3249], ["Si", 0.5, 0.5, 0.3249], ["Si", 0.6667, 0.8333, 0.3249], ["Si", 0.5, 1.0, 0.3249], ["Si", 0.6667, 0.3333, 0.3249], ["Si", 0.8333, 0.6667, 0.3249], ["Si", 0.8333, 0.1667, 0.3249], ["C", 0.1667, 0.6667, 0.3131], ["C", 0.3333, 0.0, 0.3131], ["C", 0.1667, 0.1667, 0.3131], ["C", 0.3333, 0.5, 0.3131], ["C", 0.5, 0.8333, 0.3131], ["C", 0.5, 0.3333, 0.3131], ["C", 0.6667, 0.6667, 0.3131], ["C", 0.8333, 0.0, 0.3131], ["C", 0.6667, 0.1667, 0.3131], ["C", 0.8333, 0.5, 0.3131], ["C", 0.0, 0.8333, 0.3131], ["C", 0.0, 0.3333, 0.3131], ["H", 0.1667, 0.6667, 0.2931], ["H", 0.3333, 0.0, 0.2931], ["H", 0.1667, 0.1667, 0.2931], ["H", 0.3333, 0.5, 0.2931], ["H", 0.5, 0.8333, 0.2931], ["H", 0.5, 0.3333, 0.2931], ["H", 0.6667, 0.6667, 0.2931], ["H", 0.8333, 0.0, 0.2931], ["H", 0.6667, 0.1667, 0.2931], ["H", 0.8333, 0.5, 0.2931], ["H", 0.0, 0.8333, 0.2931], ["H", 0.0, 0.3333, 0.2931], ["Si", 0.996, 0.4954, 0.9991], ["Si", 0.1673, 0.8289, 0.9976], ["Si", 0.0017, 0.9999, 0.9984], ["Si", 0.1679, 0.3313, 0.0003], ["Si", 0.3334, 0.6582, 0.9993], ["Si", 0.3333, 0.1649, 0.9981], ["Si", 0.5018, 0.4987, 0.0004], ["Si", 0.6618, 0.8319, 0.999], ["Si", 0.5021, 0.0011, 0.9989], ["Si", 0.6677, 0.3349, 0.999], ["Si", 0.834, 0.6673, 0.999], ["Si", 0.836, 0.165, 0.0095], ["C", 0.166, 0.6609, 0.0106], ["C", 0.3346, 0.999, 0.0106], ["C", 0.1668, 0.1644, 0.0112], ["C", 0.3344, 0.4964, 0.0123], ["C", 0.497, 0.8317, 0.011], ["C", 0.5006, 0.3309, 0.0112], ["C", 0.6676, 0.668, 0.0114], ["C", 0.8329, 0.996, 0.0118], ["C", 0.6683, 0.1671, 0.0119], ["C", 0.833, 0.4999, 0.0113], ["C", 0.0018, 0.8335, 0.0106], ["C", 0.0019, 0.3335, 0.0127], ["Si", 0.1664, 0.666, 0.0463], ["Si", 0.3329, 0.9992, 0.0462], ["Si", 0.1674, 0.1657, 0.0466], ["Si", 0.3338, 0.4993, 0.0472], ["Si", 0.4982, 0.8322, 0.0466], ["Si", 0.5, 0.3331, 0.0466], ["Si", 0.6666, 0.6668, 0.0467], ["Si", 0.8333, 0.9979, 0.0479], ["Si", 0.6656, 0.1669, 0.048], ["Si", 0.8332, 0.5009, 0.0467], ["Si", 0.0011, 0.8337, 0.0462], ["Si", 0.0015, 0.3348, 0.0483], ["C", 0.1667, 0.5, 0.0589], ["C", 0.3333, 0.8333, 0.0589], ["C", 0.1667, 1.0, 0.0589], ["C", 0.3333, 0.3333, 0.0589], ["C", 0.5, 0.6667, 0.0589], ["C", 0.5, 0.1667, 0.0589], ["C", 0.6667, 0.5, 0.0589], ["C", 0.8333, 0.8333, 0.0589], ["C", 0.6667, 1.0, 0.0589], ["C", 0.8333, 0.3333, 0.0589], ["C", 0.0, 0.6667, 0.0589], ["C", 0.0, 0.1667, 0.0589], ["Si", 0.1667, 0.5, 0.0944], ["Si", 0.3333, 0.8333, 0.0944], ["Si", 0.1667, 1.0, 0.0944], ["Si", 0.3333, 0.3333, 0.0944], ["Si", 0.5, 0.6667, 0.0944], ["Si", 0.5, 0.1667, 0.0944], ["Si", 0.6667, 0.5, 0.0944], ["Si", 0.8333, 0.8333, 0.0944], ["Si", 0.6667, 1.0, 0.0944], ["Si", 0.8333, 0.3333, 0.0944], ["Si", 0.0, 0.6667, 0.0944], ["Si", 0.0, 0.1667, 0.0944], ["C", 0.1667, 0.6667, 0.1062], ["C", 0.3333, 0.0, 0.1062], ["C", 0.1667, 0.1667, 0.1062], ["C", 0.3333, 0.5, 0.1062], ["C", 0.5, 0.8333, 0.1062], ["C", 0.5, 0.3333, 0.1062], ["C", 0.6667, 0.6667, 0.1062], ["C", 0.8333, 0.0, 0.1062], ["C", 0.6667, 0.1667, 0.1062], ["C", 0.8333, 0.5, 0.1062], ["C", 0.0, 0.8333, 0.1062], ["C", 0.0, 0.3333, 0.1062], ["Si", 0.1667, 0.6667, 0.1416], ["Si", 0.3333, 0.0, 0.1416], ["Si", 0.1667, 0.1667, 0.1416], ["Si", 0.3333, 0.5, 0.1416], ["Si", 0.5, 0.8333, 0.1416], ["Si", 0.5, 0.3333, 0.1416], ["Si", 0.6667, 0.6667, 0.1416], ["Si", 0.8333, 0.0, 0.1416], ["Si", 0.6667, 0.1667, 0.1416], ["Si", 0.8333, 0.5, 0.1416], ["Si", 0.0, 0.8333, 0.1416], ["Si", 0.0, 0.3333, 0.1416], ["C", 1.0, 0.5, 0.1533], ["C", 0.1667, 0.8333, 0.1533], ["C", 0.0, 0.0, 0.1533], ["C", 0.1667, 0.3333, 0.1533], ["C", 0.3333, 0.6667, 0.1533], ["C", 0.3333, 0.1667, 0.1533], ["C", 0.5, 0.5, 0.1533], ["C", 0.6667, 0.8333, 0.1533], ["C", 0.5, 1.0, 0.1533], ["C", 0.6667, 0.3333, 0.1533], ["C", 0.8333, 0.6667, 0.1533], ["C", 0.8333, 0.1667, 0.1533], ["Si", 1.0, 0.5, 0.1888], ["Si", 0.1667, 0.8333, 0.1888], ["Si", 0.0, 0.0, 0.1888], ["Si", 0.1667, 0.3333, 0.1888], ["Si", 0.3333, 0.6667, 0.1888], ["Si", 0.3333, 0.1667, 0.1888], ["Si", 0.5, 0.5, 0.1888], ["Si", 0.6667, 0.8333, 0.1888], ["Si", 0.5, 1.0, 0.1888], ["Si", 0.6667, 0.3333, 0.1888], ["Si", 0.8333, 0.6667, 0.1888], ["Si", 0.8333, 0.1667, 0.1888], ["C", 0.1667, 0.6667, 0.2006], ["C", 0.3333, 0.0, 0.2006], ["C", 0.1667, 0.1667, 0.2006], ["C", 0.3333, 0.5, 0.2006], ["C", 0.5, 0.8333, 0.2006], ["C", 0.5, 0.3333, 0.2006], ["C", 0.6667, 0.6667, 0.2006], ["C", 0.8333, 0.0, 0.2006], ["C", 0.6667, 0.1667, 0.2006], ["C", 0.8333, 0.5, 0.2006], ["C", 0.0, 0.8333, 0.2006], ["C", 0.0, 0.3333, 0.2006], ["H", 0.1667, 0.6667, 0.2207], ["H", 0.3333, 0.0, 0.2207], ["H", 0.1667, 0.1667, 0.2207], ["H", 0.3333, 0.5, 0.2207], ["H", 0.5, 0.8333, 0.2207], ["H", 0.5, 0.3333, 0.2207], ["H", 0.6667, 0.6667, 0.2207], ["H", 0.8333, 0.0, 0.2207], ["H", 0.6667, 0.1667, 0.2207], ["H", 0.8333, 0.5, 0.2207], ["H", 0.0, 0.8333, 0.2207], ["H", 0.0, 0.3333, 0.2207], ["O", 0.0041, 0.5132, 0.9093], ["O", 0.6807, 0.4802, 0.7067], ["O", 0.0836, 0.9789, 0.595], ["O", 0.506, 0.5037, 0.9698], ["Ti", 0.4557, 0.5763, 0.9433], ["Ca", 0.1819, 0.393, 0.6406], ["O", 0.7464, 0.9538, 0.6034], ["O", 0.9994, 0.4822, 0.546], ["O", 0.4943, 0.983, 0.5977], ["O", 0.8226, 0.1362, 0.7939], ["O", 0.5318, 0.3371, 0.6003], ["Ca", 0.2101, 0.6302, 0.7814], ["Ca", 0.557, 0.2643, 0.7282], ["Ca", 0.8677, 0.8673, 0.5695], ["O", 0.3476, 0.409, 0.9249], ["Ca", 0.9189, 0.6, 0.7275], ["Ca", 0.9641, 0.2513, 0.7632], ["O", 0.3466, 0.1658, 0.5464], ["O", 0.3545, 0.9575, 0.9139], ["O", 0.5646, 0.5205, 0.6467], ["Ca", 0.659, 0.714, 0.6192], ["O", 0.9659, 0.2391, 0.9243], ["O", 0.8075, 0.6448, 0.5977], ["Ca", 0.7751, 0.3873, 0.6792], ["O", 0.8704, 0.2586, 0.8697], ["Ca", 0.6703, 0.9012, 0.7885], ["Ca", 0.8533, 0.8959, 0.7283], ["O", 0.1325, 0.702, 0.7492], ["O", 0.9235, 0.8861, 0.6476], ["Ca", 0.1307, 0.0352, 0.6692], ["O", 0.4921, 0.6316, 0.5899], ["O", 0.4741, 0.3848, 0.7536], ["O", 0.6627, 0.8455, 0.9688], ["Ti", 0.4764, 0.3365, 0.6325], ["O", 0.3424, 0.6413, 0.9685], ["Ca", 0.443, 0.3769, 0.6834], ["O", 0.6558, 0.8897, 0.8306], ["O", 0.612, 0.6583, 0.9222], ["O", 0.3438, 0.6747, 0.5447], ["O", 0.7914, 0.1457, 0.5452], ["O", 0.3311, 0.1677, 0.9677], ["Ca", 0.2106, 0.5735, 0.7225], ["Ca", 0.5044, 0.5441, 0.7855], ["Ca", 0.2224, 0.8999, 0.7226], ["O", 0.8248, 0.672, 0.5444], ["O", 0.325, 0.7988, 0.7013], ["Ca", 0.0291, 0.7957, 0.6225], ["O", 0.1418, 0.8194, 0.5437], ["O", 0.1178, 0.3097, 0.6002], ["O", 0.2845, 0.6243, 0.6532], ["O", 0.6648, 0.369, 0.5447], ["O", 0.669, 0.1806, 0.7021], ["O", 0.0003, 0.2071, 0.6602], ["Ca", 0.9041, 0.2078, 0.6963], ["Ti", 0.8909, 0.3182, 0.9023], ["Ca", 0.166, 0.1875, 0.9448], ["Ca", 0.2772, 0.942, 0.5731], ["Ca", 0.1869, 0.1836, 0.5708], ["O", 0.3602, 0.4909, 0.7075], ["Ca", 0.4724, 0.7365, 0.6804], ["O", 0.9882, 0.0065, 0.968], ["Ca", 0.7799, 0.1798, 0.9549], ["O", 0.6804, 0.7772, 0.7001], ["Ca", 0.4841, 0.1654, 0.9389], ["O", 0.4261, 0.7174, 0.798], ["Ti", 0.6563, 0.0475, 0.6165], ["O", 0.1883, 0.443, 0.7604], ["O", 0.6719, 0.3221, 0.9686], ["Ca", 0.6149, 0.5264, 0.568], ["Ca", 0.126, 0.674, 0.6724], ["O", 0.9923, 0.1408, 0.7306], ["Ca", 0.8112, 0.823, 0.9457], ["Ca", 0.1403, 0.4764, 0.9409], ["Ca", 0.9508, 0.2876, 0.5704], ["O", 0.1552, 0.3342, 0.9704], ["O", 0.3484, 0.6572, 0.9191], ["Ca", 0.266, 0.758, 0.8929], ["O", 0.1729, 0.8189, 0.9678], ["O", 0.9943, 0.8116, 0.7076], ["Ca", 0.4678, 0.0479, 0.6751], ["O", 0.3417, 0.1519, 0.7065], ["O", 0.2973, 0.2546, 0.6477], ["Ca", 0.7979, 0.126, 0.8371], ["O", 0.6798, 0.819, 0.5437], ["O", 0.2296, 0.901, 0.6539], ["O", 0.9768, 0.4643, 0.9689], ["O", 0.7671, 0.2374, 0.6049], ["Ca", 0.2566, 0.5345, 0.5769], ["O", 0.1681, 0.719, 0.5968], ["O", 0.7265, 0.2726, 0.9207], ["Ca", 0.7779, 0.4467, 0.6196], ["Ca", 0.2552, 0.2971, 0.735], ["Ca", 0.8092, 0.7093, 0.6752], ["Ca", 0.9772, 0.0806, 0.6229], ["Ca", 0.3366, 0.8076, 0.627], ["O", 0.9886, 0.4716, 0.704], ["Ca", 0.3579, 0.8352, 0.9473], ["O", 0.4798, 0.9927, 0.5452], ["O", 0.5234, 0.5721, 0.8271], ["Ti", 0.4876, 0.7154, 0.8321], ["Ca", 0.5939, 0.1899, 0.5693], ["Ca", 0.4395, 0.5698, 0.8913], ["O", 0.3803, 0.6883, 0.8602], ["Ca", 0.5766, 0.5948, 0.7283], ["O", 0.9034, 0.5779, 0.6529], ["O", 0.5285, 0.0245, 0.9684], ["O", 0.5751, 0.2721, 0.6517], ["O", 0.831, 0.6656, 0.9685], ["Ca", 0.8338, 0.5026, 0.9435], ["O", 0.5702, 0.9572, 0.6466], ["O", 0.174, 0.3477, 0.546], ["Ca", 0.532, 0.84, 0.5673], ["O", 0.0113, 0.0292, 0.5442], ["O", 0.69, 0.7485, 0.7609], ["Ca", 0.9847, 0.6452, 0.5675]]}, "definitions": "The barrier for holes is the channel's valence edge less the insulator's, and that for electrons is the insulator's conduction edge less the channel's. By our own rule, the glass's valence edge passes over one filled level for every 20 anions, which in oxides usually puts it 0.2 to 0.7 eV under the highest, and with nitrogen can put it further. Its conduction edge passes over up to as many empty levels that are spread over fewer than ten atoms.", "run_times": ["r²SCAN and HSE06 on the channel's crystal (8 atoms): 8 s on 16 vCPUs (Intel Xeon).", "melt, quench and vibrations of the glass with PET-MAD, 6 runs (111 atoms): 1,732 to 2,716 s each on 4 vCPUs (AMD EPYC).", "r²SCAN relaxation of the glass in the DFT code, 6 runs (111 atoms): 179 to 905 s each on 16 vCPUs (AMD EPYC, Intel Xeon).", "levels of the glass in the DFT code, once with HSE06 and twice with dielectric-dependent PBE0, 6 runs (111 atoms): 322 to 763 s each on 16 vCPUs (AMD EPYC, Intel Xeon).", "melt and quench of the insulator on the channel with PET-MAD, 10 runs (283 atoms): 867 to 1,650 s each on 16 vCPUs (AMD EPYC, Intel Xeon).", "r²SCAN relaxation of the stack in the DFT code, 10 runs (379 atoms): 303 to 1,277 s each on 16 vCPUs (AMD EPYC, Intel Xeon)."]}